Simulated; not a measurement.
{"property": "core-level binding energies and their shifts (XPS)", "surface": "bare GaN(10-10)", "species": "NH3 (ammonia), adsorbed whole. Its N is bonded to 1 Ga of the surface. It donates 1 hydrogen bond.", "structure_from": "r²SCAN+rVV10 in our DFT code relaxed it, after a search with a learned potential. It's the lowest structure found in which the adsorbate stays whole, and its reactions, which may lead lower, weren't searched for. In that functional it lies at -1.65 eV from the clean slab and the free adsorbate.", "series": ["Core levels after adsorption of the hydrides of C, N, O and F on bare GaN(10-10), changing the element", "Core levels after adsorption of the hydrides of group 15 on bare GaN(10-10), changing the element", "Core levels after adsorption of NHx on bare GaN(10-10), changing the number of H", "Core levels after adsorption of NH3 on the bare nonpolar faces of hexagonal semiconductors, changing the compound", "Core levels after adsorption of NH3 on GaN(10-10), changing how the surface is ended"], "slab": "The slab was cut from the bulk crystal, with 4 bilayers and a bare, relaxed back. The lowest 2 are held. Here its cell has 48 Ga, 49 N and 3 H in all, on 0.99 nm², which makes 1.01 of the added species per nm².", "definition": "A binding energy is the energy that takes one electron out of that atom's core shell, with the other electrons relaxed and the nuclei held, as in the main line of an X-ray photoelectron spectrum (XPS). It counts from the clean face's vacuum level, with the substrate's own lines held where they are on the clean face, as spectra are aligned in practice. A measured spectrum counts from the sample's Fermi level, and so lies several eV lower, so it's the distances between the lines here, the substrate's included, that compare with one. A shift is this line less the other, so that a positive one is a higher binding energy. Its initial-state part is the change in the depth of the shell's Kohn–Sham level without a hole, and its final-state part is the rest, which is negative where the hole is better screened. Satellites, multiplets and vibrations are left out.", "method": "Plane-wave PAW DFT in VASP 6.6.1, in r²SCAN, HSE06 and PBEsol, all on that one structure, with a cutoff of 450 eV, real-space projectors, Gaussian smearing of 0.05 eV, the Γ point, and the Coulomb kernel cut off across the vacuum. The PAW files are Ga_d, N_GW and H. Each energy is the difference of two self-consistent total energies, with and without the hole (ΔSCF). The hole is spherical and has no spin, and the rest of the core is frozen. The runs have no spin. The electron leaves the slab. Our own classical correction turns the thin slab, with a hole in every cell, into a thick solid with one hole. It treats the hole as a charge in a layered dielectric (after Komsa and Pasquarello, Phys. Rev. Lett. 110, 095505, 2013), whose permittivity is the slab's own answer to a field in r²SCAN. With a hole the bands' fillings are held, with few or no empty bands, so VASP's warnings of too few bands and of their order are expected. The energy is minimised until a step gains under 3 meV, or for at most 16 steps (twice, if those still gain over 30), in PBEsol from the ground state's orbitals, and then in each other functional from the last one's. That aims at the state which grows out of the ground state, though where the hole pulls an empty level down, electrons can drift into it. Charges are Bader's, from critic2, and count the hole's own. They're only a rough guide to a shift, since a hole makes its atom's basin swell, and the border between two atoms of one element moves easily. So a species' gain of Bader electrons overstates what the hole draws from the slab, most of all where its atom is bonded to the surface. A bond here is a distance within about 0.4 Å of the sum of two covalent radii.", "scale": "The calculation gives only differences, so each functional is made to match one measured line of each element, which no shift depends on: N 1s at 405.52 eV in NH3 gas (as given by Jana and Herbert, 2023); Ga 2p3/2 at 1116.4 eV from the Fermi level in gallium (as given by the X-Ray Data Booklet), with HSE06 made to match r²SCAN on GaMe3 gas instead. ", "known_errors": "Our lab check was on OH, water and small molecules on oxides, half of them on TiO₂. r²SCAN missed 14 measured shifts between two lines of one element in one sample by 0.30 eV on average, or 11% of their mean size (HSE06 by 0.31 eV and PBEsol by 0.29 eV), and by 1.1 at most, and had the right sign in 14 of the 14 of 0.2 eV or more. It missed 4 distances between lines of unlike elements by 0.34 eV on average, or 0.16% (HSE06 by 0.26 eV and PBEsol by 0.53 eV), and by 0.5 at most. That met our own marks. It had no case like this one, with such a species on this sort of substrate, so these values' errors may be larger. The scale of Ga is set in a metallic crystal, and carries over to other materials less well. On such scales r²SCAN's binding energies of gases were off from measurements by -0.1 to +0.1 eV for Sn, -1.2 to -0.3 eV for Ti, -1.1 to -0.3 eV for Cr, +0.3 to +0.4 eV for Fe and +0.2 to +0.9 eV for Co (at most 0.3%), and no other element was tested. A distance between such a line and another element's has that error too, and shifts between like compounds should be surer. On the molecules by which we chose the PAW files, r²SCAN's shifts differed on average from those of all-electron PySCF, whose whole core relaxes, by 0.04 eV for N (1%; 8 molecules; 0.02 eV in the final-state part alone) and 0.04 eV for Ga (2%; 4 molecules; 0.29 eV in the final-state part alone). In tests on a few insulators and semiconductors, a line moved by 0.03 eV on average and 0.16 at most with the holes twice as far apart, at the same coverage (21 holes, in PBEsol); by 0.03 eV on average and 0.10 at most with a thicker slab (9 holes, in PBEsol); by 0.01 eV on average and 0.08 at most with a finer k-mesh (15 holes, in PBEsol); by 0.03 eV on average and 0.13 at most with a cutoff of 600 eV and exact projectors (9 holes, in r²SCAN). Between our thin slabs of one compound, the distance of the substrate's own lines from each other varies by up to about 0.4 eV (0.7 in SrTiO₃). No shift of a surface species from a free molecule was checked against measurements, and such a one also has the error of the face's vacuum level. The lines are for this coverage, and include the field of the species in the other cells. In three PBEsol tests outside metals, a quarter of the coverage moved a line by 0.14 to 0.37 eV, or 14 to 27% of the species' change to the vacuum level. A line also depends on its structure: bonds 0.02 Å shorter moved one molecule's Hf 4f by 0.22 eV.", "substrate": {"about": "Its own lines are of a hole on one atom near the clean slab's middle, which is only 5 Å under its outermost atoms, moved by their initial-state shifts to the mean of that element's atoms there.", "binding_energy_eV": {"Ga 2p3/2": {"r²SCAN": 1121.56, "HSE06": 1121.52, "PBEsol": 1121.49}, "N 1s": {"r²SCAN": 401.79, "HSE06": 401.79, "PBEsol": 402.08}}, "electronic_permittivity_in_the_slab's_middle_in_r²SCAN": 6.0, "change_of_the_vacuum_level_from_the_clean_face's_in_r²SCAN_eV": -0.92}, "lines": [{"line": "N 1s", "atom": "N1", "which_is": "N in NH3, bonded to 3 H, and to Ga of the surface", "atoms_like_it_with_itself": 1, "bond_lengths_ang": {"H": [1.01, 1.01, 1.05], "surface Ga": [2.05]}, "hydrogen_bonds": ["donated to N, 1.88 Å from the H"], "height_over_the_clean_face's_outermost_heavy_atom_ang": 1.7, "binding_energy_eV": {"r²SCAN": 405.7, "HSE06": 405.73, "PBEsol": 405.64}, "shifts": [{"from": "the substrate's own line", "eV": {"r²SCAN": 3.91, "HSE06": 3.95, "PBEsol": 3.56}, "initial-state_part_in_r²SCAN_eV": 1.99, "final-state_part_in_r²SCAN_eV": 1.92}, {"from": "free NH3's N bonded to 3 H", "eV": {"r²SCAN": 0.18, "HSE06": 0.21, "PBEsol": 0.12}, "initial-state_part_in_r²SCAN_eV": 2.67, "final-state_part_in_r²SCAN_eV": -2.49}], "in_r²SCAN": {"bader_charge_without_and_with_the_hole_e": [-1.28, -1.32], "species'_gain_of_bader_electrons_with_the_hole": 0.28, "correction_for_the_hole's_images_already_included_eV": 3.35}}, {"line": "Ga 2p3/2", "atom": "Ga2", "which_is": "surface Ga bonded to 3 N, and to N of the species", "atoms_like_it_with_itself": 1, "bond_lengths_ang": {"N": [1.84, 1.95, 1.95], "species N": [2.05]}, "height_over_the_clean_face's_outermost_heavy_atom_ang": 0.0, "binding_energy_eV": {"r²SCAN": 1121.92, "HSE06": 1121.91, "PBEsol": 1121.84}, "shifts": [{"from": "the substrate's own line", "eV": {"r²SCAN": 0.36, "HSE06": 0.4, "PBEsol": 0.35}, "initial-state_part_in_r²SCAN_eV": 0.14, "final-state_part_in_r²SCAN_eV": 0.22}], "in_r²SCAN": {"bader_charge_without_and_with_the_hole_e": [1.62, 1.94], "correction_for_the_hole's_images_already_included_eV": 3.04}}], "agreement_of_the_functionals": {"shifts_whose_sign_they_agree_on": 3, "shifts_whose_sign_they_disagree_on": 0, "their_mean_span": "0.17 eV, or 12% of the shifts' mean size"}, "clean_face's_top_atoms'_binding_energies_in_r²SCAN_eV": ["N bonded to 3 Ga, 0.0 Å deep: 400.98", "Ga bonded to 3 N, 0.3 Å deep: 1122.21", "Ga bonded to 4 N, 0.8 Å deep: 1121.22", "N bonded to 4 Ga, 0.9 Å deep: 402.21"], "structure": {"about": "In Å, with z along the outward normal. The atoms with lines are numbered, and the rest of the species and the slab's nearest atoms follow.", "cell_ang": [[10.845, 0.0, 0.0], [-4.937, 9.095, 0.0], [0.0, 0.0, 22.0]], "atoms": ["N1 0.00 0.00 0.00", "Ga2 -0.50 0.92 -1.76", "H -0.80 -0.24 0.57", "H 0.48 -0.88 -0.33", "H 0.64 0.54 0.58", "N -1.38 2.54 -1.69", "N 1.09 -2.00 -1.70", "N 1.25 1.00 -2.61", "N -1.52 -0.50 -2.61", "Ga -0.61 -2.22 -2.55", "Ga 2.20 -0.69 -2.55", "Ga -0.29 3.82 -2.51", "Ga -3.04 2.32 -2.51", "Ga 0.93 1.59 -4.48", "Ga -1.84 0.09 -4.48", "Ga 2.27 2.48 -2.01", "Ga -3.31 -0.55 -2.01", "Ga 1.95 -3.58 -1.98"]}, "run_times": ["the ground state of a slab in VASP, in PBEsol and then r²SCAN and then HSE06, with its answer to a field (100 atoms): 2,067 s on 16 vCPUs (AMD EPYC).", "a core hole of a slab in VASP, in PBEsol and then r²SCAN and then HSE06, 2 runs (100 atoms): 1,086 to 1,148 s each on 16 vCPUs (AMD EPYC)."]}